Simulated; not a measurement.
{"formula": "BaMo3Se3", "space_group": "P6_3/m", "property": "phonon-limited electrical resistivity", "method": {"name": "An attempt at harmonic phonons and their coupling to the electrons by linear response in r²SCAN, without spin–orbit coupling, and then at the Boltzmann equation, whose result our own script scales to the converged plasma energy", "program": "dft"}, "notes": ["The DFT code relaxed the crystal again in r²SCAN, where its volume is the same. Linear response gave its harmonic phonons and their coupling to the electrons, on a mesh that stands for a supercell 13 Å wide. The electrons' smearing of 0.4 eV, with which the phonons were calculated, can hide a weak charge-density wave. For the sums over the Fermi surface, the phonons and their coupling were interpolated onto a much denser mesh."], "caution": "Some of these results are doubtful; see the notes after them.", "values": {"resistivity_300K_microohm_cm": null}, "structure": {"cell": {"a": 9.037, "c": 4.498}, "sites": [["Ba", "2c", "1/3", "2/3", 0.25], ["Mo", "6h", 0.0351, 0.183, 0.25], ["Se", "6h", 0.3724, 0.3009, 0.25]], "relaxed_in": "r²SCAN", "starting_structure": "a calculated one from the Materials Project"}, "ground_state": {"method": "r²SCAN", "program": "dft", "energy_above_hull_meV_per_atom": 61, "magnetic_order": "none"}, "notes_on_the_results": {"notes": ["No value is given. Its Fermi surface has features that are too fine for the mesh. There were 2 runs, in which the phonons' mesh, the k-points and the Fermi surface's mesh stood for supercells of the following widths. At 13, 27 and 81 Å, the Fermi surface wasn't well resolved, and λ was 0.38. At 13, 27 and 108 Å, the same happened. No larger mesh was tried, by our limits on a calculation's memory and time.", "The run's numbers follow all the same. They may be far off.", "By the Boltzmann equation, phonons give a perfect crystal 82.5 μΩ cm at 300 K, as the inverse of its mean conductivity. It is 1034 in the plane of a and b, and 29.1 along c.", "Carriers, in r²SCAN: a plasma energy of 2.60 eV, 0.47 states per eV per atom at the Fermi level, and a root mean square speed of 0.35 × 10⁶ m/s. The plasma energy is a root mean square over directions. It is 0.651 in the plane of a and b, and 4.41 along c. The density of states is averaged over much less than 0.1 eV, and a mean over that range differs from it.", "Scattering: λ = 0.38, and λ_tr = 0.57 with each collision counted by how much it turns the current. Half of λ_tr comes from phonons under 17.9 meV. The lifetime, by Drude's formula, is 8.77 fs.", "In μΩ cm, the resistivity is 1207 λ_tr over the square of the plasma energy in eV, times 0.95 for how fully 300 K excites the phonons, and times 0.85 for the rest: the current favours the states that scatter least, and the bands change within kT of the Fermi level. With only the temperature and the phonons' excitation changed, as in Ziman's formula, it rises by 0.369% per K at 300 K, and falls to 12.1 μΩ cm at 77 K, where that formula errs high. Half of the resistivity at 77 K comes from phonons under 14.3 meV.", "The mean free path, weighted by the current, is 3.67 nm. A square wire 8 nm wide along c, the best of three directions at right angles, would have 30.9 μΩ cm, if its walls scatter every electron diffusely. Wires in other directions may differ: in our two tests on cubic metals, they gave up to 7% more in NiAl, and about twice as much in ReO₃.", "By Drude's formula, the resistivity is scaled from the plasma energy on the Fermi surface's mesh to the converged one. The mean free path isn't scaled, and its change with the mesh isn't given. With an eighth of the points on the mesh for the Fermi surface, the resistivity comes out 3% lower, and changes by up to 3% along single directions, and the wire's differs by 3%. The density of states on the mesh for the Fermi surface is 15% above the converged one, so λ is probably about as much too high. The figure that is given for the states at the Fermi level is the converged one, and not the mesh's. These numbers are from the run at 13, 27 and 108 Å. At q = (0, 0, 0.5) and q = (0.5, 0, 0.5) in the reciprocal axes of the cell that is given, where a distortion would double the primitive cell, the phonons are merely interpolated, so an instability there could be missed."], "on_the_method": {"known_error": "In our tests it gave 0.35 to 1.6 times the measured resistivities of 37 compounds, and typically 0.85 times. Those runs had passed the checks that this one failed."}}, "run_times": {"this_property": ["r²SCAN single point (14 atoms, 45 k-points): 9 s on 4 vCPUs (AMD EPYC).", "r²SCAN single point (14 atoms, 396 k-points): 13 s on 16 vCPUs (AMD EPYC).", "r²SCAN relaxation (14 atoms, 144 k-points, 3 steps): 10 s on 16 vCPUs (AMD EPYC).", "r²SCAN DFPT electron–phonon coupling with its ground state, Boltzmann resistivity and Eliashberg equations, 2 runs (14 atoms, 96 k-points, 12-point q-mesh): 22 min (2,592-point fine k- and q-mesh) and 22 min (6,144-point fine k- and q-mesh) on 60 vCPUs (Intel Xeon).", "Together these used 44 vCPU-hours."]}}